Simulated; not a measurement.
{"formula": "Hf2PbC", "space_group": "P6_3/mmc", "property": "Bader charges", "method": {"name": "r²SCAN, with Bader's analysis of the density", "program": "our DFT code", "known_error": "In our tests on over 100 crystals, our DFT code's and VASP's mean charges of an element differed by 0.01 e in the median, and by about 0.3 e at most, in perchlorates, where our DFT code's match a calculation with all the electrons."}, "notes": ["A Bader charge is not an oxidation state: in a salt it's usually smaller, and in an alloy it also counts how the atoms share the space.", "Our own script averages the atoms' charges, and gives any maximum of the density on a bond between two like atoms of a non-metal or metalloid to those atoms.", "Electrons between the atoms, as in an electride, count as an atom's unless the density has a maximum there.", "The values leave out spin–orbit coupling."], "structure": {"cell": {"a": 3.368, "c": 14.623}, "sites": [["Hf", "4f", "1/3", "2/3", 0.5816], ["Pb", "2c", "1/3", "2/3", 0.25], ["C", "2a", 0, 0, 0]], "relaxed_in": "r²SCAN", "starting_structure": "a calculated one from the Materials Project"}, "values": {"mean_charges_e": {"Hf": 1.63, "Pb": -0.94, "C": -2.33}, "mean_basin_volumes_Å3": {"Hf": 14.1, "Pb": 29.0, "C": 14.6}}, "ground_state": {"method": "r²SCAN", "program": "our DFT code", "energy_above_hull_meV_per_atom": 0, "magnetic_order": "none"}, "run_times": {"this_property": ["Our DFT code, r²SCAN single point with Bader charges (8 atoms, 900 k-points): 26 s on 4 vCPUs (AMD EPYC)."]}}